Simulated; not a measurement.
{"formula": "USeI", "space_group": "Pmmn", "property": "magnetic ground state among collinear orders", "method": {"name": "r²SCAN+rVV10", "program": "dft", "known_error": "On compounds of Ce, Yb and the actinides in our tests, it told rightly whether a magnet has a net moment or is an antiferromagnet in 29 of 41, and gave moments to 30 of 43 that have no magnetic order. Its competing phases and elements may have used any of our builds. Put on one zero, their energies agreed within 0.13 meV per atom in nine of ten, but about one magnetic run in fifty ended in another state."}, "notes": ["The moments are spins alone, and a site's is that within a sphere whose radius is about 0.4 of its atom's shortest bond.", "A partly filled 5f shell has several states in r²SCAN, and a calculation can end in one that is up to 0.1 eV per atom above the lowest, with another gap and another ranking of the magnetic orders.", "The moments on uranium are the spins alone, without the orbital moment, which opposes the spin and is usually as large or larger. The real moments on uranium, and their order, may be quite different, or they may vanish.", "The fillings of the 5f orbitals in these states weren't compared, so some of the difference between them may not be a coupling of the spins.", "r²SCAN puts the filled 5f levels of uranium too high and the empty ones too low, so the real gap may be much wider than r²SCAN's.", "The ground state leaves out spin–orbit coupling, which may narrow its gap."], "caution": "Some of these results are doubtful; see the notes after them.", "structure": {"origin_choice": 2, "cell": {"a": 4.458, "b": 5.801, "c": 8.791}, "sites": [["U", "2a", 0.25, 0.25, 0.1352], ["Se", "2b", 0.25, 0.75, 0.0871], ["I", "2b", 0.25, 0.75, 0.6131]], "relaxed_in": "r²SCAN+rVV10", "starting_structure": "a calculated one from the Alexandria database"}, "values": {"magnetic_order": "antiferromagnetic", "kind_of_order_is_decided_in_this_method": true, "net_moment_μB_per_formula_unit": 0.0, "site_moments_μB": {"U": [2.73, -2.73], "Se": [0.04, -0.04, 0.0]}, "list_of_orders": [{"order": "the ground state's order (spins opposed in 1/4 of the U–U pairs at 4.21 Å, half at 4.36 Å and half at 5.80 Å)", "energy_meV_per_magnetic_atom": -35}, {"order": "spins opposed in half of the U–U pairs at 4.21 Å, half at 4.36 Å and all at 5.80 Å", "energy_meV_per_magnetic_atom": -31}, {"order": "spins opposed in half of the U–U pairs at 4.21 Å, all at 4.36 Å and none at 5.80 Å", "energy_meV_per_magnetic_atom": -29}, {"order": "spins opposed in half of the U–U pairs at 4.21 Å, all at 4.36 Å and half at 5.80 Å", "energy_meV_per_magnetic_atom": -27}, {"order": "parallel spins", "energy_meV_per_magnetic_atom": 0}]}, "ground_state": {"method": "r²SCAN+rVV10", "program": "dft", "energy_above_hull_meV_per_atom": 91}, "notes_on_the_results": {"notes": ["By their coarse meshes of k-points, the list's energies can be several meV off.", "Spins are opposed in 1/4 of the U–U pairs at 4.36 Å and in half at 4.46 Å. The spins form (110) layers 3.5 Å apart, two up and two down. The pairs that Se bridges at over 140° are U–Se–U at 5.80 Å (163°), half opposed.", "This is the lowest state found from 16 collinear starts. The list's distances and energies, per U, are from rougher runs with fewer k-points, on the structure relaxed from parallel spins. With the two compared states relaxed and with the full k-points, this state lies 57 meV per U below parallel spins. The list leaves out further states, from −26 up. In the list, the states at −29 and 0 are metals.", "Its bands and formation energy have no values with spin–orbit coupling, since the further runs for that didn't find the crystal's gap again, even without the coupling.", "The sizes of their spin moments in μB with the coupling, and in brackets without it, are: U 2.56 (2.70)."]}}